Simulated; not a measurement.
{"formula": "C22H18N2O4", "space_group": "P-1", "property": "spin–orbit splittings at the band edges", "method": {"name": "r²SCAN with spin–orbit coupling", "program": "dft", "known_error": "In our tests on 11 semiconductors with no atom heavier than tellurium, r²SCAN's split-off energies were typically 5% under the measured ones (in Carrier and Wei, arXiv:cond-mat/0403409), while its gaps are usually too narrow, and its spin splittings have had only one test against measurement (Sakano et al., arXiv:1205.3005)."}, "notes": ["The bands, and so the gap, were made self-consistent with spin–orbit coupling, with no atom moved.", "The crystal has an inversion, which with time reversal keeps every level twofold, so no band's spins are split.", "Coordinates of k are in the reciprocal axes of the conventional cell.", "The remaining notes are on the crystal's structure and ground state.", "In a crystal of molecules, the gap in r²SCAN+rVV10 was typically 35 to 45% narrower than by G₀W₀ in our tests."], "values": {"r²SCAN_gap_without_the_coupling_eV": 2.76, "r²SCAN_gap_with_the_coupling_eV": 2.76, "valence_top_at": "zone-boundary point k = (0, 0, 0.5)", "conduction_bottom_at": "zone-boundary point k = (0.5, 0.5, 0)", "valence_spin_splitting_meV": 0, "valence_spin_splitting_coefficient_α_eV_Å": 0, "conduction_spin_splitting_meV": 0, "conduction_spin_splitting_coefficient_α_eV_Å": 0}, "structure": {"cell": {"a": 3.728, "b": 10.588, "c": 11.792, "alpha": 67, "beta": 91.43, "gamma": 88.18}, "sites": [["C", "2i", 0.0104, 0.0358, 0.4395], ["C", "2i", 0.1725, 0.9789, 0.3553], ["C", "2i", 0.2223, 0.1702, 0.9544], ["C", "2i", 0.247, 0.3005, 0.9511], ["C", "2i", 0.3054, 0.403, 0.3605], ["C", "2i", 0.3355, 0.5351, 0.3525], ["C", "2i", 0.3408, 0.1427, 0.8539], ["C", "2i", 0.3913, 0.4034, 0.848], ["C", "2i", 0.4254, 0.5402, 0.8365], ["C", "2i", 0.4253, 0.365, 0.2652], ["C", "2i", 0.4891, 0.6341, 0.2489], ["H", "2i", 0.0844, 0.8576, 0.6026], ["H", "2i", 0.1188, 0.0896, 0.0338], ["H", "2i", 0.1598, 0.3243, 0.0279], ["H", "2i", 0.1872, 0.3271, 0.4403], ["H", "2i", 0.2433, 0.5663, 0.4246], ["H", "2i", 0.3279, 0.041, 0.8524], ["H", "2i", 0.3288, 0.5694, 0.9093], ["H", "2i", 0.3571, 0.813, 0.3383], ["H", "2i", 0.3959, 0.261, 0.2711], ["O", "2i", 0.2419, 0.0546, 0.2498], ["O", "2i", 0.238, 0.8453, 0.4034], ["N", "2i", 0.4808, 0.2359, 0.7567]], "relaxed_in": "r²SCAN+rVV10", "starting_structure": "a measured one from the Crystallography Open Database"}, "ground_state": {"method": "r²SCAN+rVV10", "program": "dft", "energy_above_hull_meV_per_atom": 192, "magnetic_order": "none"}, "notes_on_the_results": {"notes": ["Without the coupling, neither edge is a threefold level that lies clear of the other bands, so no split-off energy is given.", "The remaining notes are on the crystal's structure and ground state.", "Its volume ends 5% smaller than in the measured structure from which it began. The calculation leaves out thermal and zero-point expansion."]}, "run_times": {"this_property": ["r²SCAN single point, 2 runs (46 atoms): 12 s (24 k-points) and 12 s (90 k-points) on 16 vCPUs (Intel Xeon).", "r²SCAN single point with band energies, 2 runs (46 atoms, 24 k-points): 13 s (bands at 38 k-points) and 36 s (bands at 106 k-points) on 16 vCPUs (Intel Xeon).", "r²SCAN+SOC single point with band energies (46 atoms, 24 k-points, with a search for the band edges over many further k-points): 14 s on 16 vCPUs (AMD EPYC).", "Together these used 23 vCPU-minutes."]}}